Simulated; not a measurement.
{"formula": "UAu2Si2", "space_group": "P4/nmm", "property": "Bader charges", "method": {"name": "r²SCAN, with Bader's analysis of the density", "program": "our DFT code", "known_error": "In our tests on over 100 crystals, our DFT code's and VASP's mean charges of an element differed by 0.01 e in the median, and by about 0.3 e at most, in perchlorates, where our DFT code's match a calculation with all the electrons."}, "notes": ["Sites are numbered by element in the order of the structure's list, and are given only where an element's atoms differ by 0.05 e or more.", "A Bader charge is not an oxidation state: in a salt it's usually smaller, and in an alloy it also counts how the atoms share the space.", "Our own script averages the atoms' charges, and gives any maximum of the density on a bond between two like atoms of a non-metal or metalloid to those atoms.", "Electrons between the atoms, as in an electride, count as an atom's unless the density has a maximum there.", "The values leave out spin–orbit coupling.", "The remaining notes are on the crystal's structure and ground state.", "A real form can lie above another if it is made at high pressure or temperature. DFT can also misrank two forms, as r²SCAN puts rutile above anatase, and hcp Co above bcc.", "A partly filled 5f shell has several states in r²SCAN, and a calculation can end in one that is up to 0.1 eV per atom above the lowest, with another gap and another ranking of the magnetic orders. In our tests, r²SCAN's volumes for metals with moments on uranium ran from 4% too small to 7% too large.", "DFT can miss strong correlation in the 5f bands of uranium, so the real states at the Fermi level may be quite different.", "r²SCAN can give a metal moments that are too large, or that the real one lacks, and can choose the wrong order."], "caution": "The crystal's structure or ground state is in some doubt; see the notes after the results.", "values": {"mean_charges_e": {"U": 1.66, "Au": -1.28, "Si": 0.45}, "charges_of_unlike_sites_e": {"Au1": -1.04, "Au2": -1.53, "Si1": 0.43, "Si2": 0.48}, "mean_basin_volumes_Å3": {"U": 21.8, "Au": 22.6, "Si": 14.0}}, "structure": {"origin_choice": 2, "cell": {"a": 4.429, "c": 9.698}, "sites": [["U", "2c", 0.25, 0.25, 0.2566], ["Au", "2a", 0.75, 0.25, 0], ["Au", "2c", 0.25, 0.25, 0.6195], ["Si", "2b", 0.75, 0.25, 0.5], ["Si", "2c", 0.25, 0.25, 0.8689]], "relaxed_in": "r²SCAN", "starting_structure": "a calculated one from the Materials Project"}, "ground_state": {"method": "r²SCAN", "program": "our DFT code", "energy_above_hull_meV_per_atom": 40, "magnetic_order": "antiferromagnetic"}, "notes_on_the_results": {"notes": ["The remaining notes are on the crystal's structure and ground state.", "The crystal lies 40 meV per atom above another structure of this formula, one from the Materials Project in space group I4/mmm.", "The ground state's moments on uranium are the spins alone, without the orbital moments that spin–orbit coupling brings. The real moments on uranium, and their order, may be quite different, and in many such metals they vanish."]}, "run_times": {"this_property": ["Our DFT code, r²SCAN single point with Bader charges (20 atoms, 240 k-points, spin-polarised): 2.1 min on 16 vCPUs (AMD EPYC)."]}}